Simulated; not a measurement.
{"material": "amorphous Zr₀.₈Al₀.₂O₁.₉ on Ge", "family": "amorphous insulators on silicon, germanium and other cubic channels", "design": {"channel": "Ge", "host": "Zr", "guest": "Al", "share": 0.2, "nitrogen": 0}, "what": "one periodic stack of amorphous Zr₀.₈Al₀.₂O₁.₉ and Ge(001), with two interfaces", "formula": "Al8Zr32Ge88O92", "method": "A stack is periodic, with two abrupt interfaces on Ge(001), and has no native oxide, interlayer, hydrogen or fixed charge. The insulator has just enough extra anions to take the electrons of the faces' cut bonds. The insulator was melted and quenched between the faces by the learned potential PET-MAD, with every mass set to 25 u, under restraints that keep the channel whole, its back bonds free of anions, the anions apart and the film unpolarised. Then r²SCAN relaxed it for up to about eight steps at one k-point, with the channel's inner planes held, and lined up the two sides by the potentials at their atoms. The insulator's edges are medians over 6 cells of the glass alone, which PET-MAD quenched and r²SCAN relaxed. They are from PBE0 with 1/ε∞ of exact exchange, in one snapshot of PET-MAD's zero-point and 300 K vibrations. The channel's edges are HSE06's at r²SCAN's lattice, with the valence edge raised as spin–orbit coupling raises r²SCAN's. The code is our DFT code, but for the channel's lattice and spin–orbit shift and the glass's ε∞, which are VASP's.", "check_against_measurements": {"summary": "This method failed its check, against internal photoemission from one group on 12 channels and photoemission from seven groups on silicon. Between channels, a change in the insulator's conduction edge over the channel's valence edge was 0.68 eV off (root mean square), where 0.5 was allowed and predicting no change gives 0.70. A change of insulator was 0.69 eV off for electrons, against 0.64, and 0.87 for holes, against 0.92. Without silica, both were about twice as far off as predicting no change. Against internal photoemission, the conduction edges of insulators other than silica lay 0.5 eV too low on silicon, on average, and 0.5 eV too high on germanium. Barriers for holes were 0.7 eV too high on average, and Al₂O₃'s and HfO₂'s on silicon 0.9 to 2.3 eV too high. Nine of the alloy channels weren't compared, SiGe among them. The channel's gap, which the barrier for electrons subtracts, is unchecked, as are the density, the permittivity and the bonds.", "properties": {}}, "caveats": ["The potential feels no long-range field, and it sets where the ions near the interface end up, and so the interface's dipole. Melting eight pairs again in r²SCAN moved their mean barriers by up to 0.7 eV, and the standard errors leave that out.", "A stack has a gap if r²SCAN gives it over 0.3 eV at its one k-point. The others are averaged in, and the mean is unsound if they are the majority.", "By our own rule, a cell is partly crystallised if its cations' strongest Bragg peak is over half a perfect crystal's. Glassy ones have 0.15 to 0.4 of it, and some lie between.", "The hybrid's gaps of these glasses can miss those of real films by about 2 eV either way. Silica's is 9.9 eV against a measured 8.9 (Afanas'ev and Stesmans, 2000)."], "this_stack": {"electron_barrier_ev": 1.694, "hole_barrier_ev": 3.483, "r2scan_gap_at_one_k_point_ev": 0.869}, "mean_of_all_stacks": {"electron_barrier_ev": 2.214, "hole_barrier_ev": 2.964, "percent_with_a_gap": 90.0}, "partly_crystallised": false, "strongest_bragg_peak_of_the_cations": 0.225, "mean_atom_of_the_channel_faces": {"bonds_to_insulator_anions": 2.188, "bonds_to_insulator_cations": 0.0, "bonds_along_the_face": 0.0, "share_with_under_four_bonds": 0.0}, "largest_force_left_ev_angstrom": 0.055, "quench_ps": 14.1, "structure_from_learned_potential": {"lattice_angstrom": [[11.361, 0.0, 0.0], [0.0, 11.361, 0.0], [0.0, 0.0, 30.195]], "sites_fractional": [["Ge", 0.9904, 0.9779, 0.476], ["Ge", 0.2768, 0.2537, 0.4572], ["Ge", 0.0454, 0.5212, 0.4782], ["Ge", 0.2374, 0.7464, 0.4676], ["Ge", 0.5175, 0.0292, 0.4716], ["Ge", 0.745, 0.2217, 0.4641], ["Ge", 0.4745, 0.4599, 0.4788], ["Ge", 0.7836, 0.7594, 0.4797], ["Ge", 0.1288, 0.3786, 0.4237], ["Ge", 0.3943, 0.1242, 0.4138], ["Ge", 0.1218, 0.8758, 0.4218], ["Ge", 0.3813, 0.6182, 0.4293], ["Ge", 0.6275, 0.3754, 0.4271], ["Ge", 0.8855, 0.1128, 0.4219], ["Ge", 0.6276, 0.8653, 0.4323], ["Ge", 0.8877, 0.6198, 0.4298], ["Ge", 0.0022, 0.2508, 0.3776], ["Ge", 0.2509, 0.9996, 0.3759], ["Ge", 0.9975, 0.748, 0.3771], ["Ge", 0.2537, 0.5038, 0.3776], ["Ge", 0.5131, 0.2602, 0.3733], ["Ge", 0.7478, 0.9919, 0.3787], ["Ge", 0.5022, 0.7474, 0.3809], ["Ge", 0.7539, 0.5027, 0.3805], ["Ge", 0.125, 0.125, 0.3292], ["Ge", 0.375, 0.375, 0.3292], ["Ge", 0.125, 0.625, 0.3292], ["Ge", 0.375, 0.875, 0.3292], ["Ge", 0.625, 0.125, 0.3292], ["Ge", 0.875, 0.375, 0.3292], ["Ge", 0.625, 0.625, 0.3292], ["Ge", 0.875, 0.875, 0.3292], ["Ge", 0.0, 0.0, 0.2822], ["Ge", 0.25, 0.25, 0.2822], ["Ge", 0.0, 0.5, 0.2822], ["Ge", 0.25, 0.75, 0.2822], ["Ge", 0.5, 0.0, 0.2822], ["Ge", 0.75, 0.25, 0.2822], ["Ge", 0.5, 0.5, 0.2822], ["Ge", 0.75, 0.75, 0.2822], ["Ge", 0.125, 0.375, 0.2352], ["Ge", 0.375, 0.125, 0.2352], ["Ge", 0.125, 0.875, 0.2352], ["Ge", 0.375, 0.625, 0.2352], ["Ge", 0.625, 0.375, 0.2352], ["Ge", 0.875, 0.125, 0.2352], ["Ge", 0.625, 0.875, 0.2352], ["Ge", 0.875, 0.625, 0.2352], ["Ge", 0.0, 0.25, 0.1881], ["Ge", 0.25, 0.0, 0.1881], ["Ge", 0.0, 0.75, 0.1881], ["Ge", 0.25, 0.5, 0.1881], ["Ge", 0.5, 0.25, 0.1881], ["Ge", 0.75, 0.0, 0.1881], ["Ge", 0.5, 0.75, 0.1881], ["Ge", 0.75, 0.5, 0.1881], ["Ge", 0.125, 0.125, 0.1411], ["Ge", 0.375, 0.375, 0.1411], ["Ge", 0.125, 0.625, 0.1411], ["Ge", 0.375, 0.875, 0.1411], ["Ge", 0.625, 0.125, 0.1411], ["Ge", 0.875, 0.375, 0.1411], ["Ge", 0.625, 0.625, 0.1411], ["Ge", 0.875, 0.875, 0.1411], ["Ge", 0.0072, 0.9979, 0.0952], ["Ge", 0.249, 0.2513, 0.094], ["Ge", 0.0029, 0.5044, 0.0914], ["Ge", 0.247, 0.7511, 0.0905], ["Ge", 0.509, 0.9925, 0.0933], ["Ge", 0.7428, 0.2567, 0.0952], ["Ge", 0.5012, 0.5049, 0.092], ["Ge", 0.7484, 0.7514, 0.0897], ["Ge", 0.1438, 0.3905, 0.0458], ["Ge", 0.3822, 0.1221, 0.0518], ["Ge", 0.1183, 0.8754, 0.0412], ["Ge", 0.3804, 0.6293, 0.0423], ["Ge", 0.629, 0.3834, 0.0437], ["Ge", 0.8812, 0.1347, 0.0567], ["Ge", 0.6232, 0.8738, 0.0387], ["Ge", 0.8841, 0.6378, 0.0405], ["Ge", 0.992, 0.2706, 0.0104], ["Ge", 0.2759, 0.9959, 0.9998], ["Ge", 0.9587, 0.7969, 0.9821], ["Ge", 0.297, 0.4765, 0.9895], ["Ge", 0.4865, 0.2584, 0.0034], ["Ge", 0.7732, 0.0148, 0.0047], ["Ge", 0.4697, 0.7742, 0.9848], ["Ge", 0.7841, 0.4769, 0.9949], ["Zr", 0.1807, 0.4416, 0.6932], ["Zr", 0.9695, 0.4204, 0.5912], ["Al", 0.3099, 0.5768, 0.6209], ["O", 0.1145, 0.1478, 0.7929], ["O", 0.2299, 0.1288, 0.487], ["O", 0.1418, 0.6402, 0.4931], ["O", 0.8305, 0.2013, 0.7898], ["O", 0.2349, 0.1154, 0.6658], ["O", 0.7423, 0.8051, 0.6206], ["O", 0.8434, 0.5896, 0.8615], ["O", 0.9499, 0.6818, 0.786], ["O", 0.8301, 0.2476, 0.5103], ["O", 0.7746, 0.5747, 0.6817], ["Al", 0.5558, 0.1222, 0.5736], ["Zr", 0.934, 0.1817, 0.6606], ["Al", 0.1576, 0.1882, 0.929], ["Zr", 0.941, 0.7733, 0.8479], ["O", 0.4557, 0.0508, 0.5282], ["O", 0.5396, 0.9809, 0.6075], ["O", 0.0966, 0.7997, 0.9545], ["Zr", 0.8052, 0.386, 0.8806], ["O", 0.2526, 0.9321, 0.8528], ["Zr", 0.1646, 0.9474, 0.6587], ["O", 0.3075, 0.6664, 0.8653], ["Zr", 0.1848, 0.6801, 0.9208], ["O", 0.695, 0.6198, 0.7682], ["O", 0.4289, 0.6525, 0.7859], ["O", 0.5181, 0.4928, 0.5323], ["Zr", 0.6418, 0.9345, 0.8514], ["O", 0.8065, 0.0779, 0.6733], ["O", 0.5125, 0.3236, 0.7906], ["O", 0.4117, 0.8761, 0.7626], ["O", 0.6442, 0.1122, 0.4839], ["O", 0.3887, 0.1538, 0.8771], ["Zr", 0.3976, 0.32, 0.9048], ["Zr", 0.4184, 0.8522, 0.6234], ["Zr", 0.6051, 0.537, 0.6829], ["O", 0.0293, 0.0412, 0.6266], ["O", 0.884, 0.8734, 0.4948], ["O", 0.0206, 0.1959, 0.7155], ["O", 0.9386, 0.3981, 0.8297], ["Zr", 0.9801, 0.2827, 0.7805], ["O", 0.4696, 0.8611, 0.8574], ["O", 0.5124, 0.4763, 0.7357], ["O", 0.8956, 0.4244, 0.7461], ["O", 0.3684, 0.3458, 0.4906], ["Zr", 0.0352, 0.8067, 0.7414], ["O", 0.3251, 0.848, 0.6781], ["O", 0.8931, 0.9456, 0.9714], ["O", 0.9728, 0.9367, 0.8784], ["O", 0.8918, 0.3687, 0.9832], ["Al", 0.8929, 0.4799, 0.6924], ["Zr", 0.2059, 0.1639, 0.7314], ["O", 0.3994, 0.6925, 0.6038], ["O", 0.5742, 0.0737, 0.8135], ["O", 0.1272, 0.352, 0.6379], ["O", 0.072, 0.7898, 0.6684], ["O", 0.5416, 0.7036, 0.6964], ["O", 0.4378, 0.4518, 0.8591], ["O", 0.3532, 0.7227, 0.9438], ["O", 0.0771, 0.6953, 0.8694], ["O", 0.7078, 0.42, 0.8175], ["Zr", 0.4516, 0.6108, 0.8999], ["O", 0.1299, 0.9718, 0.7227], ["O", 0.8003, 0.4098, 0.5784], ["O", 0.4031, 0.923, 0.9715], ["O", 0.7531, 0.6899, 0.5312], ["O", 0.2813, 0.8596, 0.5055], ["O", 0.6575, 0.2665, 0.8762], ["Zr", 0.7585, 0.6459, 0.5946], ["Zr", 0.4846, 0.2954, 0.7234], ["O", 0.8961, 0.3599, 0.6569], ["O", 0.7436, 0.493, 0.9357], ["O", 0.0219, 0.4553, 0.5299], ["Zr", 0.9085, 0.0786, 0.9151], ["O", 0.5755, 0.713, 0.9429], ["O", 0.1516, 0.3513, 0.7481], ["O", 0.2131, 0.7456, 0.7608], ["O", 0.8633, 0.8159, 0.7202], ["O", 0.8846, 0.252, 0.9008], ["O", 0.6121, 0.9302, 0.6967], ["O", 0.7168, 0.1066, 0.5889], ["O", 0.5301, 0.2279, 0.9471], ["O", 0.0143, 0.8934, 0.7992], ["O", 0.346, 0.3197, 0.985], ["O", 0.6109, 0.5565, 0.6138], ["O", 0.4199, 0.4854, 0.9442], ["Zr", 0.6991, 0.7799, 0.7333], ["O", 0.598, 0.6129, 0.8614], ["Zr", 0.1021, 0.0138, 0.8373], ["O", 0.0744, 0.1291, 0.8853], ["O", 0.7601, 0.0575, 0.8766], ["Zr", 0.2841, 0.2532, 0.6232], ["Al", 0.0493, 0.6528, 0.6432], ["O", 0.2296, 0.3116, 0.9101], ["Zr", 0.3683, 0.7141, 0.725], ["O", 0.0316, 0.5553, 0.6902], ["Al", 0.7741, 0.2517, 0.5642], ["Zr", 0.5308, 0.398, 0.59], ["Zr", 0.5285, 0.0121, 0.7514], ["Zr", 0.3882, 0.9974, 0.9005], ["O", 0.8696, 0.7273, 0.94], ["O", 0.2525, 0.0684, 0.9461], ["O", 0.7596, 0.8065, 0.8641], ["O", 0.3076, 0.575, 0.6836], ["Zr", 0.269, 0.0167, 0.5346], ["O", 0.3173, 0.3122, 0.6912], ["O", 0.3561, 0.4309, 0.6067], ["O", 0.278, 0.9351, 0.5985], ["O", 0.6141, 0.2699, 0.5562], ["O", 0.0568, 0.0146, 0.5292], ["O", 0.5641, 0.0125, 0.9083], ["Zr", 0.7304, 0.6676, 0.9076], ["Al", 0.647, 0.1455, 0.9162], ["Zr", 0.8444, 0.5394, 0.7956], ["O", 0.3824, 0.1331, 0.743], ["O", 0.4437, 0.2097, 0.6019], ["Zr", 0.7041, 0.9728, 0.6385], ["O", 0.1937, 0.1609, 0.5751], ["O", 0.1604, 0.5885, 0.6135], ["Zr", 0.5421, 0.5062, 0.8049], ["O", 0.1838, 0.5316, 0.9538], ["O", 0.6111, 0.1762, 0.7357], ["O", 0.9407, 0.2258, 0.5864], ["O", 0.0382, 0.176, 0.9662], ["O", 0.929, 0.6017, 0.6099], ["Al", 0.0444, 0.1128, 0.5745], ["O", 0.7512, 0.1179, 0.9598], ["Zr", 0.3357, 0.7908, 0.8182], ["O", 0.6545, 0.8849, 0.7824], ["O", 0.5608, 0.3686, 0.6628], ["Zr", 0.6613, 0.2293, 0.8066]]}, "structure_after_r2scan": {"lattice_angstrom": [[11.361, 0.0, 0.0], [0.0, 11.361, 0.0], [0.0, 0.0, 30.195]], "sites_fractional": [["Ge", 0.9786, 0.9756, 0.4735], ["Ge", 0.2714, 0.2577, 0.456], ["Ge", 0.0355, 0.5238, 0.4775], ["Ge", 0.2283, 0.7436, 0.4676], ["Ge", 0.5088, 0.0297, 0.4702], ["Ge", 0.7358, 0.2186, 0.4633], ["Ge", 0.4672, 0.4608, 0.477], ["Ge", 0.7734, 0.7627, 0.4763], ["Ge", 0.1218, 0.3806, 0.4243], ["Ge", 0.3869, 0.126, 0.4134], ["Ge", 0.1164, 0.874, 0.4216], ["Ge", 0.3749, 0.6191, 0.4294], ["Ge", 0.6222, 0.3747, 0.4275], ["Ge", 0.8784, 0.1144, 0.4211], ["Ge", 0.6189, 0.8665, 0.4312], ["Ge", 0.8811, 0.6221, 0.4291], ["Ge", 0.9998, 0.2499, 0.3769], ["Ge", 0.2475, 0.9975, 0.3754], ["Ge", 0.9948, 0.7464, 0.376], ["Ge", 0.2502, 0.5023, 0.3772], ["Ge", 0.5107, 0.2581, 0.373], ["Ge", 0.7444, 0.9907, 0.3778], ["Ge", 0.4984, 0.7453, 0.3796], ["Ge", 0.7506, 0.5005, 0.3796], ["Ge", 0.125, 0.125, 0.3292], ["Ge", 0.375, 0.375, 0.3292], ["Ge", 0.125, 0.625, 0.3292], ["Ge", 0.375, 0.875, 0.3292], ["Ge", 0.625, 0.125, 0.3292], ["Ge", 0.875, 0.375, 0.3292], ["Ge", 0.625, 0.625, 0.3292], ["Ge", 0.875, 0.875, 0.3292], ["Ge", 0.0, 0.0, 0.2822], ["Ge", 0.25, 0.25, 0.2822], ["Ge", 0.0, 0.5, 0.2822], ["Ge", 0.25, 0.75, 0.2822], ["Ge", 0.5, 0.0, 0.2822], ["Ge", 0.75, 0.25, 0.2822], ["Ge", 0.5, 0.5, 0.2822], ["Ge", 0.75, 0.75, 0.2822], ["Ge", 0.125, 0.375, 0.2352], ["Ge", 0.375, 0.125, 0.2352], ["Ge", 0.125, 0.875, 0.2352], ["Ge", 0.375, 0.625, 0.2352], ["Ge", 0.625, 0.375, 0.2352], ["Ge", 0.875, 0.125, 0.2352], ["Ge", 0.625, 0.875, 0.2352], ["Ge", 0.875, 0.625, 0.2352], ["Ge", 0.0, 0.25, 0.1881], ["Ge", 0.25, 0.0, 0.1881], ["Ge", 0.0, 0.75, 0.1881], ["Ge", 0.25, 0.5, 0.1881], ["Ge", 0.5, 0.25, 0.1881], ["Ge", 0.75, 0.0, 0.1881], ["Ge", 0.5, 0.75, 0.1881], ["Ge", 0.75, 0.5, 0.1881], ["Ge", 0.125, 0.125, 0.1411], ["Ge", 0.375, 0.375, 0.1411], ["Ge", 0.125, 0.625, 0.1411], ["Ge", 0.375, 0.875, 0.1411], ["Ge", 0.625, 0.125, 0.1411], ["Ge", 0.875, 0.375, 0.1411], ["Ge", 0.625, 0.625, 0.1411], ["Ge", 0.875, 0.875, 0.1411], ["Ge", 0.0052, 0.999, 0.0957], ["Ge", 0.248, 0.2514, 0.0947], ["Ge", 0.0005, 0.505, 0.0915], ["Ge", 0.244, 0.7516, 0.0907], ["Ge", 0.5064, 0.993, 0.0935], ["Ge", 0.7408, 0.2574, 0.0959], ["Ge", 0.4993, 0.5059, 0.0919], ["Ge", 0.7458, 0.7508, 0.09], ["Ge", 0.137, 0.3847, 0.0463], ["Ge", 0.376, 0.1195, 0.0518], ["Ge", 0.1105, 0.8732, 0.0415], ["Ge", 0.3725, 0.6263, 0.0422], ["Ge", 0.6223, 0.379, 0.0435], ["Ge", 0.8746, 0.1317, 0.0571], ["Ge", 0.6163, 0.8705, 0.0383], ["Ge", 0.877, 0.6344, 0.0402], ["Ge", 0.9846, 0.2657, 0.0116], ["Ge", 0.267, 0.993, 0.001], ["Ge", 0.9501, 0.7936, 0.9837], ["Ge", 0.2843, 0.4741, 0.9913], ["Ge", 0.4791, 0.255, 0.0037], ["Ge", 0.7647, 0.0118, 0.0063], ["Ge", 0.457, 0.7697, 0.9853], ["Ge", 0.777, 0.4723, 0.9959], ["Zr", 0.1586, 0.4412, 0.6904], ["Zr", 0.948, 0.4181, 0.5894], ["Al", 0.2872, 0.5725, 0.6191], ["O", 0.0961, 0.1468, 0.792], ["O", 0.2196, 0.1348, 0.4865], ["O", 0.1335, 0.6393, 0.4945], ["O", 0.81, 0.198, 0.7894], ["O", 0.2147, 0.1125, 0.6649], ["O", 0.7181, 0.8, 0.6194], ["O", 0.8284, 0.5855, 0.8618], ["O", 0.9341, 0.6765, 0.7857], ["O", 0.8172, 0.2427, 0.5108], ["O", 0.7497, 0.5703, 0.6859], ["Al", 0.5353, 0.1195, 0.5718], ["Zr", 0.9137, 0.1805, 0.6589], ["Al", 0.1447, 0.1828, 0.9292], ["Zr", 0.9258, 0.7694, 0.8473], ["O", 0.4422, 0.0465, 0.5267], ["O", 0.5174, 0.9785, 0.6078], ["O", 0.0825, 0.7986, 0.9525], ["Zr", 0.789, 0.3792, 0.8803], ["O", 0.2362, 0.9292, 0.8523], ["Zr", 0.142, 0.9453, 0.657], ["O", 0.2921, 0.6655, 0.8653], ["Zr", 0.1705, 0.6772, 0.9207], ["O", 0.6766, 0.6214, 0.7726], ["O", 0.4096, 0.6486, 0.7847], ["O", 0.5066, 0.4957, 0.5314], ["Zr", 0.6266, 0.9296, 0.8509], ["O", 0.7855, 0.0769, 0.6711], ["O", 0.4913, 0.3231, 0.7899], ["O", 0.3938, 0.8733, 0.7614], ["O", 0.6354, 0.11, 0.4843], ["O", 0.3707, 0.15, 0.8794], ["Zr", 0.3838, 0.3185, 0.9064], ["Zr", 0.3916, 0.851, 0.6181], ["Zr", 0.5818, 0.5348, 0.68], ["O", 0.009, 0.0394, 0.6248], ["O", 0.872, 0.8751, 0.4944], ["O", 0.9986, 0.1889, 0.7145], ["O", 0.9195, 0.3919, 0.8293], ["Zr", 0.9594, 0.2782, 0.7792], ["O", 0.454, 0.8565, 0.8569], ["O", 0.4996, 0.4733, 0.7347], ["O", 0.8743, 0.4202, 0.7461], ["O", 0.3621, 0.3475, 0.4907], ["Zr", 0.0177, 0.8027, 0.7404], ["O", 0.3073, 0.8457, 0.6749], ["O", 0.8847, 0.9433, 0.9734], ["O", 0.9571, 0.9343, 0.8771], ["O", 0.8875, 0.3674, 0.9854], ["Al", 0.8705, 0.4767, 0.6925], ["Zr", 0.1864, 0.1655, 0.7297], ["O", 0.3748, 0.6879, 0.6015], ["O", 0.558, 0.0702, 0.8129], ["O", 0.1048, 0.3458, 0.6373], ["O", 0.0517, 0.7866, 0.6665], ["O", 0.5236, 0.7003, 0.6977], ["O", 0.4233, 0.4495, 0.86], ["O", 0.3395, 0.7218, 0.9439], ["O", 0.0584, 0.6894, 0.87], ["O", 0.6889, 0.4161, 0.8175], ["Zr", 0.4369, 0.6091, 0.9002], ["O", 0.1097, 0.9657, 0.7212], ["O", 0.779, 0.4058, 0.5775], ["O", 0.3925, 0.9206, 0.9725], ["O", 0.7359, 0.6931, 0.5277], ["O", 0.2683, 0.8577, 0.5062], ["O", 0.6431, 0.2587, 0.8753], ["Zr", 0.736, 0.6454, 0.5898], ["Zr", 0.4645, 0.2951, 0.7219], ["O", 0.8752, 0.3586, 0.6564], ["O", 0.7354, 0.4871, 0.9366], ["O", 0.0029, 0.4591, 0.5295], ["Zr", 0.8947, 0.0728, 0.916], ["O", 0.5624, 0.7079, 0.9436], ["O", 0.1281, 0.3488, 0.745], ["O", 0.1955, 0.7411, 0.7592], ["O", 0.8447, 0.8111, 0.7209], ["O", 0.8665, 0.2461, 0.9027], ["O", 0.5968, 0.9289, 0.697], ["O", 0.694, 0.1048, 0.5882], ["O", 0.5207, 0.2261, 0.9471], ["O", 0.0018, 0.8878, 0.7987], ["O", 0.339, 0.3173, 0.9863], ["O", 0.592, 0.554, 0.6117], ["O", 0.4053, 0.4845, 0.9449], ["Zr", 0.68, 0.7739, 0.7335], ["O", 0.5835, 0.6088, 0.8625], ["Zr", 0.0864, 0.0116, 0.8363], ["O", 0.0611, 0.1244, 0.8857], ["O", 0.7448, 0.0503, 0.8783], ["Zr", 0.2635, 0.2494, 0.6217], ["Al", 0.0237, 0.6495, 0.6425], ["O", 0.2163, 0.3091, 0.9127], ["Zr", 0.3486, 0.7147, 0.7231], ["O", 0.0077, 0.5544, 0.6902], ["Al", 0.7527, 0.2481, 0.5629], ["Zr", 0.5096, 0.3961, 0.587], ["Zr", 0.5107, 0.01, 0.7505], ["Zr", 0.3722, 0.9921, 0.901], ["O", 0.8518, 0.7255, 0.9434], ["O", 0.239, 0.0637, 0.9474], ["O", 0.7454, 0.8027, 0.8651], ["O", 0.2902, 0.5724, 0.6819], ["Zr", 0.2508, 0.0179, 0.5317], ["O", 0.2957, 0.3103, 0.6903], ["O", 0.3345, 0.4275, 0.605], ["O", 0.2515, 0.936, 0.5965], ["O", 0.5934, 0.2676, 0.5545], ["O", 0.0438, 0.0151, 0.527], ["O", 0.5476, 0.0082, 0.9078], ["Zr", 0.7179, 0.6632, 0.909], ["Al", 0.6347, 0.1387, 0.916], ["Zr", 0.8266, 0.5361, 0.796], ["O", 0.3628, 0.1305, 0.742], ["O", 0.4226, 0.2059, 0.6001], ["Zr", 0.6823, 0.9689, 0.6376], ["O", 0.1732, 0.1608, 0.5741], ["O", 0.1358, 0.5771, 0.6155], ["Zr", 0.5252, 0.5059, 0.8046], ["O", 0.1711, 0.5325, 0.9557], ["O", 0.5906, 0.176, 0.7353], ["O", 0.9214, 0.2241, 0.586], ["O", 0.0263, 0.1718, 0.9667], ["O", 0.9031, 0.5996, 0.6095], ["Al", 0.0249, 0.1115, 0.5725], ["O", 0.7366, 0.1106, 0.9608], ["Zr", 0.3207, 0.7873, 0.8175], ["O", 0.6362, 0.8809, 0.7822], ["O", 0.5371, 0.3655, 0.6609], ["Zr", 0.6399, 0.2286, 0.8052]]}, "definitions": "The barrier for holes is the channel's valence edge less the insulator's, and that for electrons is the insulator's conduction edge less the channel's. By our own rule, the glass's valence edge passes over one filled level for every 20 anions, which in oxides usually puts it 0.2 to 0.7 eV under the highest, and with nitrogen can put it further. Its conduction edge passes over up to as many empty levels that are spread over fewer than ten atoms.", "run_times": ["r²SCAN and HSE06 on the channel's crystal in our DFT code (8 atoms): 44 s on 16 vCPUs (Intel Xeon).", "melt, quench and vibrations of the glass with PET-MAD, 6 runs (116 atoms): 927 to 3,151 s each on 4 vCPUs (AMD EPYC, Intel Xeon).", "r²SCAN relaxation of the glass in our DFT code, 6 runs (116 atoms): 116 to 660 s each on 16 vCPUs (AMD EPYC, Intel Xeon).", "levels of the glass in our DFT code, once with HSE06 and twice with dielectric-dependent PBE0, 6 runs (116 atoms): 345 to 671 s each on 16 vCPUs (AMD EPYC, Intel Xeon).", "melt and quench of the insulator on the channel with PET-MAD, 10 runs (220 atoms): 418 to 1,483 s each on 16 vCPUs (AMD EPYC, Intel Xeon).", "r²SCAN relaxation of the stack in our DFT code, 10 runs (220 atoms): 241 to 523 s each on 16 vCPUs (Intel Xeon)."]}